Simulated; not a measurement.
{"formula": "Y12Pd6Sn", "space_group": "Im-3", "property": "relaxed structure and formation energy", "method": {"name": "r²SCAN", "program": "dft", "known_error": "On alloys and other crystals with few anions or none in our tests, it missed measured formation enthalpies by 0.05 eV per atom and volumes by 1.5% on average. Its competing phases and elements may have used any of our builds. Put on one zero, their energies agreed within 0.13 meV per atom in nine of ten, but about one magnetic run in fifty ended in another state."}, "notes": ["A learned potential took the relaxation's first steps, and DFT finished it. No distortion of lower symmetry was looked for, except any that an order of spins or orbitals brings, so the crystal may be unstable against one.", "The values with spin–orbit coupling rest on a further run, with no atom moved. All the others leave it out.", "The hull is built from a list of measured and predicted phases of these elements, in the same method. Most of those were relaxed by a learned potential and then loosely by DFT, which in a few left the potential's cell as it was.", "In our tests the cohesive energies of 22 transition metals missed by 0.4 eV per atom on average, and a compound carries its elements' errors in proportion.", "The states at the Fermi level are averaged over about 0.1 eV.", "The formation energy is relative to hcp Y (ferromagnetic in r²SCAN, unlike the real metal; the moments lower that metal by about 40 meV per Y atom), fcc Pd (ferromagnetic in r²SCAN, unlike the real metal; the moments lower that metal by about 10 meV per Pd atom) and grey Sn.", "Our list of phases has no other structure of this formula, so none was compared.", "r²SCAN puts grey tin, the reference for Sn, about 0.1 eV per atom too far below white tin, the metal (against the real difference in Mehl et al., arXiv:2010.07168). So a metal's formation energy can be about 0.1 eV too high for each Sn atom, as our fit to measured intermetallics also finds, with a wide scatter. That changes its energy above the hull only where elemental Sn is a competing phase."], "values": {"formation_energy_eV_per_atom": -0.691, "energy_above_hull_meV_per_atom": 22, "cohesive_energy_eV_per_atom": 4.76, "band_gap_eV": 0.0, "states_at_fermi_level_per_eV_per_atom": 0.66, "unenhanced_sommerfeld_coefficient_mJ_per_K2_per_mol_of_atoms": 1.56, "density_g_per_cm3": 6.1, "volume_Å3_per_atom": 26.12, "magnetic_order": "none", "formation_energy_with_spin_orbit_eV_per_atom": -0.689, "band_gap_with_spin_orbit_eV": 0.0, "states_at_fermi_level_with_spin_orbit_per_eV_per_atom": 0.66, "dimensions_of_bonding": 3, "is_polar": false, "nearest_neighbours_Å": {"Y–Pd": 2.69, "Y–Sn": 3.5}, "neighbours": {"Y": "3 Pd (1 at 2.69 and 2 at 3.03 Å), 1 Sn at 3.50 Å and 9 Y (1 at 3.66, 4 at 3.69 and 4 at 3.74 Å) [1 more Pd at 3.55 Å]", "Pd": "6 Y (2 at 2.69 and 4 at 3.03 Å) and 1 Pd at 2.72 Å", "Sn": "12 Y at 3.50 Å [icosahedron]"}, "lowest_mixture_of_other_formulas": [{"formula": "Y3Pd", "space_group": "Pnma", "share_of_atoms": 0.456, "formation_energy_eV_per_atom": -0.481, "structure_is_from": "the Materials Project"}, {"formula": "YPd", "space_group": "Cmcm", "share_of_atoms": 0.404, "formation_energy_eV_per_atom": -0.921, "structure_is_from": "the Materials Project"}, {"formula": "Y5Sn3", "space_group": "P6_3/mcm", "share_of_atoms": 0.14, "formation_energy_eV_per_atom": -0.866, "structure_is_from": "the Materials Project"}], "energy_above_that_mixture_meV_per_atom": 22}, "structure": {"cell": {"a": 9.975}, "sites": [["Y", "24g", 0, 0.1836, 0.2995], ["Pd", "12e", 0.1365, 0, 0.5], ["Sn", "2a", 0, 0, 0]], "relaxed_in": "r²SCAN", "before_relaxation": {"source": "a calculated one from the Alexandria database", "space_group": "Im-3", "cell": {"a": 9.998}, "sites": [["Y", "24g", 0, 0.1839, 0.2973], ["Pd", "12e", 0.1363, 0, 0.5], ["Sn", "2a", 0, 0, 0]]}}, "notes_on_the_results": {"notes": ["No lower state came from starting with parallel or opposed spins."]}, "run_times": {"relaxation_and_ground_state": ["The learned potential PET-MAD, first guess at the structure, which DFT may not use (19 atoms): 13 s on 4 vCPUs (Intel Xeon).", "r²SCAN single point, 5 runs (19 atoms): from 18 s (4×4×4 k-mesh, spin-polarised, light settings) to 54 s (3×3×3 k-mesh, spin-polarised) on 4 vCPUs (Intel Xeon), summing to 3.1 min.", "r²SCAN single point, 6 runs: from 8 s (19 atoms, 6×6×6 k-mesh) to 25 s (19 atoms, 4×4×4 k-mesh, spin-polarised, light settings) on 16 vCPUs (Intel Xeon), summing to 1.7 min.", "r²SCAN relaxation (19 atoms, 5×5×5 k-mesh, 5 steps): 9 s on 16 vCPUs (Intel Xeon).", "r²SCAN single point with band energies (19 atoms, 5×5×5 k-mesh, bands at 35 k-points): 13 s on 16 vCPUs (Intel Xeon).", "r²SCAN single point with density of states (19 atoms, 32 k-points, 256-point k-mesh for the density of states): 10 s on 16 vCPUs (Intel Xeon).", "r²SCAN+SOC single point with density of states (19 atoms, 32 k-points, 256-point k-mesh for the density of states): 29 s on 16 vCPUs (Intel Xeon).", "Together these used 57 vCPU-minutes."]}}